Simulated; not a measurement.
{"formula": "AgF3", "space_group": "Pnma", "property": "band gap", "method": {"name": "HSE06, without phonons or spin–orbit coupling", "program": "dft", "known_error": "We have no test on such magnets, and in our tests on 44 magnetic insulators of 3d metals HSE06 missed the measured gap by 0.7 eV on average."}, "notes": ["Coordinates of k are in the reciprocal axes of the conventional cell.", "The remaining notes are on the crystal's structure and ground state.", "r²SCAN can choose the wrong magnetic order, or give one to a crystal that really has none."], "values": {"band_gap_eV": 2.08, "gap_type": "indirect", "valence_top_at": "zone-boundary point k = (0, 0.5, 0.5)", "conduction_bottom_at": "Γ", "least_direct_gap_eV": 2.35, "least_direct_gap_at": "zone-boundary point k = (0, 0.5, 0.5)", "sizes_of_the_largest_moments_within_atomic_spheres_μB": {"Ag": 0.89}}, "structure": {"cell": {"a": 5.692, "b": 7.921, "c": 5.509}, "sites": [["Ag", "4a", 0, 0, 0], ["F", "4c", 0.0149, 0.25, 0.0894], ["F", "8d", 0.2076, 0.0446, 0.7047]], "relaxed_in": "r²SCAN", "starting_structure": "a calculated one from the Alexandria database"}, "ground_state": {"method": "r²SCAN", "program": "dft", "energy_above_hull_meV_per_atom": 0, "band_gap_eV": 0.61, "magnetic_order": "antiferromagnetic"}, "run_times": {"this_property": ["HSE06 single point with band energies (16 atoms, 36 k-points, bands at 10 k-points, spin-polarised): 59 s on 16 vCPUs (AMD EPYC)."]}}